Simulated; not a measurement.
{"formula": "CdSO4", "space_group": "Cmcm", "property": "Seebeck coefficient against doping and temperature", "of": {"carriers": "electrons"}, "method": {"name": "Boltzmann equation at a constant relaxation time, on r²SCAN's bands with spin–orbit coupling", "program": "The DFT code and BoltzTraP2 26.3.1", "known_error": "In our only tests with gaps over 1 eV in r²SCAN, on three oxides and TiCoSb, whose gaps reach 2.2 eV, it fell short of all 14 measured coefficients, typically by a third."}, "notes": ["BoltzTraP2 interpolated the bands from 150 k-points that symmetry leaves distinct, and misses further points near the edges by about 2 meV.", "Each mass is that of one parabolic band with as many electrons and the same conductivity or Seebeck coefficient.", "The values without an axis are for grains of all orientations side by side.", "While one sign of carrier conducts, the coefficient depends on how the relaxation time changes with energy, and not on its length. The second set of values has scattering in proportion to the density of states, which in doped crystals missed measurements by more, nearly always falling short, and sometimes had the wrong sign.", "The highest power factor is sought among the dopings of 10¹⁷ to 10²¹ per cm³ that give the coefficient the carriers' own sign, and leave the Fermi level within 0.5 eV of the gap.", "Doping only moves the Fermi level in the static crystal's bands, which is crude at 10²¹ per cm³. Phonon drag and polarons are left out, and whether the crystal can be so doped or so heated isn't calculated.", "The remaining notes are on the crystal's structure and ground state.", "The gap in r²SCAN is typically 20 to 30% too narrow, by our tests."], "caution": "Some of these results are doubtful; see the notes after them.", "values": {"net_doping_per_cm3": [1e+18, 1e+19, 1e+20, 1e+21], "seebeck_coefficient_microvolt_per_K": {"300 K": [-389, -199, -62, null], "600 K": [-479, -284, -113, null], "900 K": [-532, -336, -154, null]}, "seebeck_coefficient_with_scattering_by_density_of_states_microvolt_per_K": {"300 K": [-340, -158, -39, null], "600 K": [-430, -238, -79, null], "900 K": [-483, -287, -112, null]}, "seebeck_coefficient_by_axis_microvolt_per_K": {"a": {"300 K": [-388, -199, -61, null], "600 K": [-479, -284, -113, null], "900 K": [-532, -335, -154, null]}, "b": {"300 K": [-389, -199, -61, null], "600 K": [-478, -283, -113, null], "900 K": [-532, -335, -153, null]}, "c": {"300 K": [-389, -200, -62, null], "600 K": [-479, -284, -114, null], "900 K": [-533, -336, -155, null]}}, "conductivity_over_relaxation_time_1e18_per_ohm_m_s": {"300 K": [0.063, 0.62, 6.0, null], "600 K": [0.061, 0.61, 5.9, null], "900 K": [0.06, 0.6, 5.8, null]}, "conductivity_over_relaxation_time_by_axis_1e18_per_ohm_m_s": {"a": {"300 K": [0.067, 0.67, 6.4, null], "600 K": [0.066, 0.65, 6.3, null], "900 K": [0.064, 0.64, 6.2, null]}, "b": {"300 K": [0.061, 0.6, 5.8, null], "600 K": [0.059, 0.59, 5.7, null], "900 K": [0.058, 0.57, 5.6, null]}, "c": {"300 K": [0.06, 0.6, 5.8, null], "600 K": [0.059, 0.59, 5.7, null], "900 K": [0.058, 0.57, 5.6, null]}}, "fermi_level_above_the_conduction_band_bottom_eV": {"300 K": [-0.05, 0.02, 0.17, null], "600 K": [-0.16, -0.03, 0.16, null], "900 K": [-0.29, -0.1, 0.13, null]}, "conductivity_mass_in_electron_masses": {"300 K": [0.45, 0.45, 0.47, null], "600 K": [0.46, 0.46, 0.48, null], "900 K": [0.47, 0.47, 0.49, null]}, "seebeck_mass_in_electron_masses": {"300 K": [0.44, 0.44, 0.45, null], "600 K": [0.45, 0.45, 0.45, null], "900 K": [0.45, 0.45, 0.46, null]}, "highest_power_factor_over_relaxation_time_1e10_W_per_m_K2_s": {"300 K": 2.8, "600 K": 7.7, "900 K": 14}, "doping_at_that_power_factor_per_cm3": {"300 K": 3e+19, "600 K": 7e+19, "900 K": 1e+20}, "seebeck_coefficient_at_that_power_factor_microvolt_per_K": {"300 K": -131, "600 K": -132, "900 K": -136}, "gap_of_these_bands_eV": 3.8}, "structure": {"cell": {"a": 5.346, "b": 8.223, "c": 7.178}, "sites": [["Cd", "4a", 0, 0, 0], ["S", "4c", 0, 0.36, 0.25], ["O", "8f", 0, 0.2644, 0.0783], ["O", "8g", 0.2274, 0.4673, 0.25]], "relaxed_in": "r²SCAN", "starting_structure": "a calculated one from the Materials Project"}, "ground_state": {"method": "r²SCAN", "program": "dft", "energy_above_hull_meV_per_atom": 0, "magnetic_order": "none"}, "notes_on_the_results": {"notes": ["The bands have a gap of 3.80 eV, against a gap of 3.80 eV without spin–orbit coupling.", "Within 0.3 eV of their bottom, the conduction bands have minima at Γ (one valley).", "A null Seebeck coefficient at one doping is where the Fermi level would lie over 0.5 eV beyond the gap, which wasn't calculated."]}, "run_times": {"this_property": ["r²SCAN+SOC single point with band energies, 3 runs (12 atoms, 60 k-points): from 15 s (bands at 29 k-points) to 31 s (bands at 52 k-points) on 16 vCPUs (Intel Xeon), summing to 76 s.", "BoltzTraP2, band interpolation and Boltzmann transport (12 atoms, 7 bands, 150 irreducible k-points): 6 s on 4 vCPUs (AMD EPYC).", "BoltzTraP2, band interpolation and search for valleys (12 atoms, 7 bands, 150 irreducible k-points): 2 s on 4 vCPUs (AMD EPYC).", "Together these used 21 vCPU-minutes."]}}